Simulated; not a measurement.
{"formula": "In3SbO7", "space_group": "Cmcm", "property": "orbital make-up of the electronic states", "method": {"name": "r²SCAN, with Löwdin's projections of the states", "program": "our DFT code", "known_error": "In our tests on 61 crystals, our DFT code and VASP agreed within 0.05 eV on a centre and 1 point on a share nine times in ten, but another choice of orbitals often changes a share by 10 to 60% of itself, and typically moves a centre by 0.1 eV, or by 0.3 for an early metal's d and 0.7 for a metal's p."}, "notes": ["Our DFT code projects the states on free atoms' orbitals, made orthogonal by Löwdin's method, and our own script averages over energy, so counts and shares are approximate.", "A shell's centre is the mean energy of the middle 80% of its filled states, over all its element's atoms, and its marks are the means around their 10% and 90% points. Its count includes its share of the bonds, so a formally empty shell has one too.", "What a shell has below the lowest energy that is counted, as in the 2s bands of N, O and F, is left out, so its count can be short.", "Energies are from the valence-band top, and states are counted down to −12 eV, or −17 for In 5s and Sb 5s. A shell may have gaps between its marks, so its centre is a mean and needn't be a level. Weight in a distant band can pull a mark far out, and the centre too.", "The shares of the highest filled and the lowest empty state are means over any states that are degenerate with them. Those within 0.3 eV can differ, since a flatter band nearby can outweigh that state.", "The rest of the states lies in shells that aren't named, such as most elements' outer s, or in no orbital, as between the atoms.", "These states are calculated without spin–orbit coupling, which would split In 5p and Sb 5p.", "The remaining notes are on the crystal's structure and ground state.", "The gap of an oxide of Zn, Cd, In or tetravalent Sn in r²SCAN is often half the real one."], "values": {"filled_shells": {"In 5s": {"electrons_per_atom": 0.6, "centre_eV": -4.87, "lower_mark_eV": -6.1, "upper_mark_eV": -3.1}, "In 5p": {"electrons_per_atom": 0.7, "centre_eV": -3.18, "lower_mark_eV": -4.9, "upper_mark_eV": -1.6}, "Sb 5s": {"electrons_per_atom": 0.7, "centre_eV": -8.2, "lower_mark_eV": -9.5, "upper_mark_eV": -4.9}, "Sb 5p": {"electrons_per_atom": 1.0, "centre_eV": -4.75, "lower_mark_eV": -6.8, "upper_mark_eV": -2.5}, "O 2p": {"electrons_per_atom": 5.0, "centre_eV": -2.47, "lower_mark_eV": -5.4, "upper_mark_eV": -0.6}}, "shares_within_0.3_eV_of_the_valence_band_top_percent": {"O 2p": 96, "the rest": 3}, "shares_within_0.3_eV_of_the_conduction_band_bottom_percent": {"In 5s": 54, "Sb 5s": 8, "O 2p": 7, "In 5p": 3, "the rest": 27}, "shares_of_the_highest_filled_state_percent": {"O 2p": 97, "the rest": 3}, "shares_of_the_lowest_empty_state_percent": {"In 5s": 60, "Sb 5s": 9, "O 2p": 1, "the rest": 29}}, "structure": {"cell": {"a": 7.22, "b": 10.211, "c": 7.266}, "sites": [["In", "4a", 0, 0, 0], ["In", "8g", 0.2377, 0.2635, 0.25], ["Sb", "4b", 0, 0.5, 0], ["O", "4c", 0, 0.1399, 0.25], ["O", "4c", 0, 0.4317, 0.25], ["O", "4c", 0, 0.8709, 0.25], ["O", "16h", 0.2011, 0.3724, 0.5285]], "relaxed_in": "r²SCAN", "starting_structure": "a calculated one from the Alexandria database"}, "ground_state": {"method": "r²SCAN", "program": "our DFT code", "energy_above_hull_meV_per_atom": 52, "magnetic_order": "none"}, "run_times": {"this_property": ["Our DFT code, r²SCAN single point with density of states (22 atoms, 100 k-points, 800-point k-mesh for the density of states): 29 s on 16 vCPUs (AMD EPYC)."]}}